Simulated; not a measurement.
{"formula": "Ba2Pt3O8", "space_group": "C2/m", "property": "band gap", "method": {"name": "HSE06, without phonons or spin–orbit coupling, but for the values that name the coupling", "program": "dft", "known_error": "We have no test on such crystals, and in our tests on nine compounds of Pd, Pt or Ir without moments, none an oxide, fluoride or chloride, HSE06 missed the measured gap by 0.3 eV on average, either way."}, "notes": ["HSE06's band edges were sought on its k-mesh, at points where the ground state's bands lie at or near their edges, and where its own levels pointed to a narrower gap. So a place that symmetry doesn't fix is usually taken from those bands, and is only rough.", "The change that spin–orbit coupling makes to the gap is from HSE06 made self-consistent with it.", "Coordinates of k are in the reciprocal axes of the conventional cell."], "caution": "The crystal's structure or ground state is in some doubt; see the notes after the results.", "values": {"band_gap_eV": 2.48, "gap_type": "indirect", "valence_top_at": "zone-boundary point k = (0, 0, 0.5)", "conduction_bottom_at": "near k = (0, 0.37, 0.5)", "least_direct_gap_eV": 2.61, "least_direct_gap_at": "near k = (0, 0.22, 0.5)", "band_gap_with_spin_orbit_eV": 2.56, "least_direct_gap_with_spin_orbit_eV": 2.68}, "structure": {"cell": {"a": 12.284, "b": 6.353, "c": 5.442, "beta": 109.95}, "sites": [["Ba", "4i", 0.2812, 0, 0.8282], ["Pt", "2a", 0, 0, 0], ["Pt", "4h", 0, 0.2519, 0.5], ["O", "4i", 0.0845, 0, 0.3973], ["O", "4i", 0.4086, 0, 0.5499], ["O", "8j", 0.0927, 0.2213, 0.8863]], "relaxed_in": "r²SCAN", "starting_structure": "a calculated one from the Alexandria database"}, "ground_state": {"method": "r²SCAN", "program": "dft", "energy_above_hull_meV_per_atom": 36, "band_gap_eV": 1.15, "band_gap_with_spin_orbit_eV": 1.21, "magnetic_order": "none"}, "notes_on_the_results": {"notes": ["The remaining notes are on the crystal's structure and ground state.", "Learned potentials relaxed some other structures of this formula and put them higher, and DFT didn't calculate them, so one may still be lower."]}, "run_times": {"this_property": ["HSE06 single point with band energies, 2 runs (13 atoms): 16 s (24 k-points, bands at 3 k-points) and 32 s (75 k-points, bands at 7 k-points) on 16 vCPUs (AMD EPYC).", "HSE06+SOC single point with band energies (13 atoms, 24 k-points, bands at 3 k-points): 98 s on 16 vCPUs (AMD EPYC).", "Together these used 39 vCPU-minutes."]}}